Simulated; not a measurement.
{"material": "amorphous MgSnO₃ on Ge", "family": "amorphous insulators on silicon, germanium and other cubic channels", "design": {"channel": "Ge", "host": "Sn", "guest": "Mg", "share": 0.5, "nitrogen": 0}, "what": "one periodic stack of amorphous MgSnO₃ and Ge(001), with two interfaces", "formula": "Mg29Sn29Ge88O103", "method": "A stack is periodic, with two abrupt interfaces on Ge(001), and has no native oxide, interlayer, hydrogen or fixed charge. The insulator has just enough extra anions to take the electrons of the faces' cut bonds. The insulator was melted and quenched between the faces by the learned potential PET-MAD, with every mass set to 25 u, under restraints that keep the channel whole, its back bonds free of anions, the anions apart and the film unpolarised. Then r²SCAN relaxed it for up to about eight steps at one k-point, with the channel's inner planes held, and lined up the two sides by the potentials at their atoms. The insulator's edges are medians over 6 cells of the glass alone, which PET-MAD quenched and r²SCAN relaxed. They are from PBE0 with 1/ε∞ of exact exchange, in one snapshot of PET-MAD's zero-point and 300 K vibrations. The channel's edges are HSE06's at r²SCAN's lattice, with the valence edge raised as spin–orbit coupling raises r²SCAN's. The code is our DFT code, but for the channel's lattice and spin–orbit shift and the glass's ε∞, which are VASP's.", "check_against_measurements": {"summary": "This method failed its check, against internal photoemission from one group on 12 channels and photoemission from seven groups on silicon. Between channels, a change in the insulator's conduction edge over the channel's valence edge was 0.68 eV off (root mean square), where 0.5 was allowed and predicting no change gives 0.70. A change of insulator was 0.69 eV off for electrons, against 0.64, and 0.87 for holes, against 0.92. Without silica, both were about twice as far off as predicting no change. Against internal photoemission, the conduction edges of insulators other than silica lay 0.5 eV too low on silicon, on average, and 0.5 eV too high on germanium. Barriers for holes were 0.7 eV too high on average, and Al₂O₃'s and HfO₂'s on silicon 0.9 to 2.3 eV too high. Nine of the alloy channels weren't compared, SiGe among them. The channel's gap, which the barrier for electrons subtracts, is unchecked, as are the density, the permittivity and the bonds.", "properties": {}}, "caveats": ["The potential feels no long-range field, and it sets where the ions near the interface end up, and so the interface's dipole. Melting eight pairs again in r²SCAN moved their mean barriers by up to 0.7 eV, and the standard errors leave that out.", "A stack has a gap if r²SCAN gives it over 0.3 eV at its one k-point. The others are averaged in, and the mean is unsound if they are the majority.", "By our own rule, a cell is partly crystallised if its cations' strongest Bragg peak is over half a perfect crystal's. Glassy ones have 0.15 to 0.4 of it, and some lie between.", "The hybrid's gaps of these glasses can miss those of real films by about 2 eV either way. Silica's is 9.9 eV against a measured 8.9 (Afanas'ev and Stesmans, 2000)."], "this_stack": {"electron_barrier_ev": null, "hole_barrier_ev": null, "r2scan_gap_at_one_k_point_ev": 0.045}, "mean_of_all_stacks": {"electron_barrier_ev": null, "hole_barrier_ev": null, "percent_with_a_gap": 30.0}, "partly_crystallised": false, "strongest_bragg_peak_of_the_cations": 0.199, "mean_atom_of_the_channel_faces": {"bonds_to_insulator_anions": 2.188, "bonds_to_insulator_cations": 0.125, "bonds_along_the_face": 0.0, "share_with_under_four_bonds": 0.0}, "largest_force_left_ev_angstrom": 0.09, "quench_ps": 14.4, "structure_from_learned_potential": {"lattice_angstrom": [[11.361, 0.0, 0.0], [0.0, 11.361, 0.0], [0.0, 0.0, 32.928]], "sites_fractional": [["Ge", 0.0277, 0.0298, 0.4297], ["Ge", 0.2404, 0.2336, 0.4301], ["Ge", 0.9718, 0.4868, 0.4336], ["Ge", 0.2676, 0.7623, 0.4297], ["Ge", 0.4713, 0.9761, 0.4332], ["Ge", 0.766, 0.262, 0.435], ["Ge", 0.5306, 0.527, 0.4378], ["Ge", 0.7388, 0.7412, 0.4263], ["Ge", 0.1249, 0.3808, 0.3918], ["Ge", 0.3756, 0.1222, 0.3876], ["Ge", 0.129, 0.8777, 0.3887], ["Ge", 0.3866, 0.6263, 0.39], ["Ge", 0.625, 0.3751, 0.3924], ["Ge", 0.8808, 0.1333, 0.3885], ["Ge", 0.6213, 0.8823, 0.3883], ["Ge", 0.8784, 0.6254, 0.3864], ["Ge", 0.004, 0.257, 0.3455], ["Ge", 0.2506, 0.0001, 0.3446], ["Ge", 0.0028, 0.7543, 0.3458], ["Ge", 0.2537, 0.5028, 0.348], ["Ge", 0.5015, 0.2526, 0.3471], ["Ge", 0.7532, 0.0052, 0.3468], ["Ge", 0.5031, 0.7519, 0.345], ["Ge", 0.7482, 0.4978, 0.346], ["Ge", 0.125, 0.125, 0.3019], ["Ge", 0.375, 0.375, 0.3019], ["Ge", 0.125, 0.625, 0.3019], ["Ge", 0.375, 0.875, 0.3019], ["Ge", 0.625, 0.125, 0.3019], ["Ge", 0.875, 0.375, 0.3019], ["Ge", 0.625, 0.625, 0.3019], ["Ge", 0.875, 0.875, 0.3019], ["Ge", 0.0, 0.0, 0.2588], ["Ge", 0.25, 0.25, 0.2588], ["Ge", 0.0, 0.5, 0.2588], ["Ge", 0.25, 0.75, 0.2588], ["Ge", 0.5, 0.0, 0.2588], ["Ge", 0.75, 0.25, 0.2588], ["Ge", 0.5, 0.5, 0.2588], ["Ge", 0.75, 0.75, 0.2588], ["Ge", 0.125, 0.375, 0.2156], ["Ge", 0.375, 0.125, 0.2156], ["Ge", 0.125, 0.875, 0.2156], ["Ge", 0.375, 0.625, 0.2156], ["Ge", 0.625, 0.375, 0.2156], ["Ge", 0.875, 0.125, 0.2156], ["Ge", 0.625, 0.875, 0.2156], ["Ge", 0.875, 0.625, 0.2156], ["Ge", 0.0, 0.25, 0.1725], ["Ge", 0.25, 0.0, 0.1725], ["Ge", 0.0, 0.75, 0.1725], ["Ge", 0.25, 0.5, 0.1725], ["Ge", 0.5, 0.25, 0.1725], ["Ge", 0.75, 0.0, 0.1725], ["Ge", 0.5, 0.75, 0.1725], ["Ge", 0.75, 0.5, 0.1725], ["Ge", 0.125, 0.125, 0.1294], ["Ge", 0.375, 0.375, 0.1294], ["Ge", 0.125, 0.625, 0.1294], ["Ge", 0.375, 0.875, 0.1294], ["Ge", 0.625, 0.125, 0.1294], ["Ge", 0.875, 0.375, 0.1294], ["Ge", 0.625, 0.625, 0.1294], ["Ge", 0.875, 0.875, 0.1294], ["Ge", 0.0079, 0.9938, 0.0844], ["Ge", 0.2514, 0.2502, 0.0852], ["Ge", 0.9968, 0.5039, 0.0863], ["Ge", 0.2517, 0.7516, 0.086], ["Ge", 0.4979, 0.0007, 0.0869], ["Ge", 0.7529, 0.2443, 0.0842], ["Ge", 0.5049, 0.496, 0.0822], ["Ge", 0.7468, 0.7534, 0.0836], ["Ge", 0.1293, 0.3845, 0.0451], ["Ge", 0.3926, 0.1384, 0.0422], ["Ge", 0.1519, 0.89, 0.0403], ["Ge", 0.3809, 0.6335, 0.0415], ["Ge", 0.6256, 0.3567, 0.0369], ["Ge", 0.8885, 0.125, 0.0414], ["Ge", 0.6346, 0.898, 0.0418], ["Ge", 0.8772, 0.6287, 0.0406], ["Ge", 0.0029, 0.2725, 0.9994], ["Ge", 0.3116, 0.0253, 0.9829], ["Ge", 0.0329, 0.7401, 0.003], ["Ge", 0.2337, 0.5265, 0.0017], ["Ge", 0.5407, 0.2053, 0.9787], ["Ge", 0.7709, 0.0125, 0.9903], ["Ge", 0.4915, 0.7826, 0.9998], ["Ge", 0.7805, 0.4682, 0.9996], ["O", 0.1117, 0.0491, 0.7059], ["Sn", 0.6587, 0.3968, 0.9051], ["O", 0.7546, 0.5673, 0.5375], ["O", 0.144, 0.4527, 0.7929], ["O", 0.8458, 0.3967, 0.4384], ["O", 0.455, 0.9391, 0.8017], ["Sn", 0.2032, 0.6107, 0.7664], ["O", 0.2161, 0.0697, 0.6257], ["Sn", 0.3186, 0.0435, 0.82], ["O", 0.7204, 0.247, 0.5821], ["O", 0.1358, 0.1301, 0.4488], ["Mg", 0.7848, 0.135, 0.913], ["Mg", 0.5456, 0.2703, 0.5887], ["Sn", 0.0539, 0.8546, 0.8256], ["O", 0.497, 0.4778, 0.4868], ["Mg", 0.2463, 0.8855, 0.6085], ["Sn", 0.7412, 0.0584, 0.6855], ["Mg", 0.7296, 0.4002, 0.7158], ["Mg", 0.8164, 0.9691, 0.7753], ["Mg", 0.745, 0.9434, 0.5918], ["O", 0.2933, 0.4924, 0.7282], ["O", 0.974, 0.1922, 0.6611], ["Mg", 0.1326, 0.864, 0.9249], ["O", 0.7881, 0.7347, 0.8975], ["O", 0.1742, 0.3438, 0.6197], ["O", 0.5783, 0.9821, 0.5775], ["O", 0.8651, 0.0576, 0.7262], ["Mg", 0.4272, 0.1724, 0.8984], ["O", 0.0346, 0.8456, 0.5411], ["Mg", 0.6636, 0.6535, 0.9244], ["Mg", 0.4681, 0.5109, 0.75], ["O", 0.6009, 0.5451, 0.8825], ["Sn", 0.4208, 0.8253, 0.9105], ["Sn", 0.0501, 0.155, 0.8201], ["O", 0.4751, 0.9786, 0.8868], ["O", 0.9112, 0.7695, 0.8008], ["O", 0.5389, 0.2855, 0.9283], ["Mg", 0.4812, 0.4898, 0.8406], ["O", 0.2977, 0.4566, 0.9594], ["O", 0.6997, 0.3242, 0.7685], ["O", 0.6562, 0.8031, 0.6289], ["O", 0.8978, 0.6781, 0.6117], ["O", 0.089, 0.5526, 0.6562], ["O", 0.5171, 0.1527, 0.7412], ["O", 0.2048, 0.9009, 0.7932], ["O", 0.4246, 0.3634, 0.7842], ["Sn", 0.5123, 0.4922, 0.6505], ["O", 0.5163, 0.797, 0.7407], ["Sn", 0.9093, 0.4872, 0.5395], ["O", 0.5292, 0.019, 0.4806], ["O", 0.6069, 0.9534, 0.6934], ["Mg", 0.0358, 0.5302, 0.8403], ["O", 0.7279, 0.2107, 0.4831], ["O", 0.4542, 0.7363, 0.8572], ["O", 0.7095, 0.2238, 0.6715], ["O", 0.7651, 0.8197, 0.7381], ["Mg", 0.496, 0.9795, 0.7405], ["O", 0.8119, 0.0314, 0.5432], ["O", 0.1309, 0.6301, 0.9816], ["O", 0.2192, 0.7082, 0.5894], ["O", 0.3178, 0.2649, 0.7015], ["O", 0.5609, 0.4314, 0.7075], ["O", 0.3663, 0.8713, 0.45], ["Sn", 0.9109, 0.5411, 0.649], ["O", 0.9501, 0.1926, 0.5841], ["O", 0.6725, 0.1212, 0.965], ["O", 0.4382, 0.2, 0.5455], ["O", 0.33, 0.2778, 0.4702], ["Mg", 0.1406, 0.1422, 0.9104], ["O", 0.6449, 0.5374, 0.615], ["Sn", 0.5001, 0.825, 0.5946], ["Mg", 0.5915, 0.5296, 0.5561], ["O", 0.8546, 0.5383, 0.8387], ["Sn", 0.2177, 0.4152, 0.674], ["Mg", 0.2904, 0.6682, 0.8536], ["O", 0.3851, 0.8811, 0.9723], ["O", 0.8331, 0.9839, 0.6418], ["O", 0.1775, 0.0436, 0.8551], ["O", 0.5608, 0.7037, 0.5558], ["O", 0.6759, 0.0743, 0.8012], ["O", 0.0168, 0.8269, 0.7181], ["Mg", 0.2302, 0.5305, 0.5902], ["Sn", 0.7315, 0.4619, 0.8054], ["O", 0.0746, 0.4549, 0.8909], ["O", 0.0852, 0.8409, 0.6382], ["O", 0.6633, 0.8189, 0.8209], ["O", 0.7784, 0.8093, 0.5535], ["Mg", 0.9631, 0.3365, 0.9123], ["O", 0.9755, 0.0015, 0.8023], ["O", 0.3881, 0.8387, 0.6394], ["O", 0.2516, 0.4654, 0.5338], ["Mg", 0.9967, 0.4246, 0.754], ["O", 0.2037, 0.683, 0.4669], ["Sn", 0.6092, 0.9743, 0.8454], ["Sn", 0.46, 0.0324, 0.5352], ["Sn", 0.5658, 0.2283, 0.7935], ["O", 0.2736, 0.2477, 0.8951], ["O", 0.2042, 0.0125, 0.9445], ["O", 0.4559, 0.1536, 0.837], ["Mg", 0.1079, 0.7099, 0.6808], ["O", 0.258, 0.7791, 0.8987], ["Mg", 0.1514, 0.58, 0.5069], ["Sn", 0.6557, 0.771, 0.6913], ["O", 0.3285, 0.5063, 0.8668], ["O", 0.2393, 0.7385, 0.7203], ["O", 0.6329, 0.6458, 0.4532], ["O", 0.2202, 0.1703, 0.7881], ["O", 0.8315, 0.5152, 0.7561], ["Mg", 0.6868, 0.7142, 0.5123], ["O", 0.897, 0.3788, 0.978], ["O", 0.9938, 0.5397, 0.483], ["O", 0.7975, 0.2998, 0.9014], ["Sn", 0.1764, 0.9078, 0.7337], ["O", 0.7093, 0.5086, 0.9531], ["Mg", 0.4991, 0.2668, 0.6968], ["Sn", 0.238, 0.4124, 0.9054], ["Sn", 0.0956, 0.1894, 0.6164], ["Sn", 0.8584, 0.8767, 0.9205], ["O", 0.366, 0.6337, 0.791], ["Mg", 0.7325, 0.6813, 0.5935], ["O", 0.5875, 0.5722, 0.7943], ["O", 0.3356, 0.9631, 0.7143], ["O", 0.7928, 0.7968, 0.4732], ["O", 0.0071, 0.8733, 0.8823], ["O", 0.9963, 0.808, 0.9563], ["O", 0.7477, 0.8685, 0.9692], ["O", 0.9819, 0.2565, 0.7771], ["O", 0.5206, 0.6535, 0.6824], ["Sn", 0.5112, 0.7479, 0.799], ["Sn", 0.259, 0.3283, 0.76], ["O", 0.363, 0.9073, 0.5596], ["Sn", 0.8376, 0.2765, 0.6296], ["O", 0.8607, 0.3984, 0.6785], ["O", 0.052, 0.5754, 0.5578], ["O", 0.7459, 0.9918, 0.883], ["O", 0.6136, 0.3546, 0.8406], ["O", 0.8147, 0.6524, 0.6876], ["Sn", 0.8869, 0.8941, 0.5152], ["Mg", 0.395, 0.7775, 0.6946], ["O", 0.9481, 0.0019, 0.4735], ["Mg", 0.9991, 0.1795, 0.7217], ["O", 0.0073, 0.2012, 0.8747], ["O", 0.926, 0.3304, 0.5165], ["O", 0.1109, 0.3402, 0.7177], ["O", 0.334, 0.5154, 0.6421], ["Sn", 0.8933, 0.6968, 0.743], ["Mg", 0.7934, 0.7087, 0.8411], ["Mg", 0.2706, 0.0997, 0.6833], ["O", 0.4813, 0.4128, 0.5651], ["O", 0.8907, 0.4295, 0.6007], ["O", 0.0434, 0.5986, 0.7374], ["O", 0.5266, 0.7309, 0.9481], ["Mg", 0.9822, 0.9515, 0.6727], ["O", 0.0694, 0.2507, 0.952], ["O", 0.4959, 0.3163, 0.6412], ["Sn", 0.8269, 0.2004, 0.5346], ["Sn", 0.0485, 0.737, 0.5872], ["Sn", 0.385, 0.3663, 0.5185], ["O", 0.4237, 0.1143, 0.9549], ["O", 0.1327, 0.6817, 0.8226], ["O", 0.8846, 0.0386, 0.9483]]}, "structure_after_r2scan": {"lattice_angstrom": [[11.361, 0.0, 0.0], [0.0, 11.361, 0.0], [0.0, 0.0, 32.928]], "sites_fractional": [["Ge", 0.0266, 0.0302, 0.4312], ["Ge", 0.2372, 0.2313, 0.429], ["Ge", 0.9661, 0.4834, 0.4328], ["Ge", 0.2649, 0.7625, 0.4312], ["Ge", 0.47, 0.9737, 0.4325], ["Ge", 0.7629, 0.2626, 0.433], ["Ge", 0.5291, 0.5247, 0.4384], ["Ge", 0.7371, 0.7383, 0.4258], ["Ge", 0.122, 0.3797, 0.3921], ["Ge", 0.3731, 0.12, 0.3874], ["Ge", 0.1261, 0.8762, 0.39], ["Ge", 0.3826, 0.6252, 0.3913], ["Ge", 0.6206, 0.3737, 0.392], ["Ge", 0.8798, 0.1308, 0.389], ["Ge", 0.6202, 0.8798, 0.3884], ["Ge", 0.8761, 0.6238, 0.3861], ["Ge", 0.0023, 0.255, 0.3455], ["Ge", 0.2478, 0.9971, 0.3446], ["Ge", 0.0015, 0.7536, 0.3455], ["Ge", 0.2522, 0.5013, 0.3477], ["Ge", 0.4987, 0.2503, 0.3463], ["Ge", 0.7523, 0.0033, 0.3464], ["Ge", 0.5006, 0.7491, 0.3452], ["Ge", 0.7458, 0.496, 0.3457], ["Ge", 0.125, 0.125, 0.3019], ["Ge", 0.375, 0.375, 0.3019], ["Ge", 0.125, 0.625, 0.3019], ["Ge", 0.375, 0.875, 0.3019], ["Ge", 0.625, 0.125, 0.3019], ["Ge", 0.875, 0.375, 0.3019], ["Ge", 0.625, 0.625, 0.3019], ["Ge", 0.875, 0.875, 0.3019], ["Ge", 0.0, 0.0, 0.2588], ["Ge", 0.25, 0.25, 0.2588], ["Ge", 0.0, 0.5, 0.2588], ["Ge", 0.25, 0.75, 0.2588], ["Ge", 0.5, 0.0, 0.2588], ["Ge", 0.75, 0.25, 0.2588], ["Ge", 0.5, 0.5, 0.2588], ["Ge", 0.75, 0.75, 0.2588], ["Ge", 0.125, 0.375, 0.2156], ["Ge", 0.375, 0.125, 0.2156], ["Ge", 0.125, 0.875, 0.2156], ["Ge", 0.375, 0.625, 0.2156], ["Ge", 0.625, 0.375, 0.2156], ["Ge", 0.875, 0.125, 0.2156], ["Ge", 0.625, 0.875, 0.2156], ["Ge", 0.875, 0.625, 0.2156], ["Ge", 0.0, 0.25, 0.1725], ["Ge", 0.25, 0.0, 0.1725], ["Ge", 0.0, 0.75, 0.1725], ["Ge", 0.25, 0.5, 0.1725], ["Ge", 0.5, 0.25, 0.1725], ["Ge", 0.75, 0.0, 0.1725], ["Ge", 0.5, 0.75, 0.1725], ["Ge", 0.75, 0.5, 0.1725], ["Ge", 0.125, 0.125, 0.1294], ["Ge", 0.375, 0.375, 0.1294], ["Ge", 0.125, 0.625, 0.1294], ["Ge", 0.375, 0.875, 0.1294], ["Ge", 0.625, 0.125, 0.1294], ["Ge", 0.875, 0.375, 0.1294], ["Ge", 0.625, 0.625, 0.1294], ["Ge", 0.875, 0.875, 0.1294], ["Ge", 0.0085, 0.9939, 0.0848], ["Ge", 0.2509, 0.251, 0.0859], ["Ge", 0.9957, 0.5041, 0.0868], ["Ge", 0.2512, 0.7522, 0.0859], ["Ge", 0.4961, 0.0012, 0.0872], ["Ge", 0.7524, 0.2432, 0.0845], ["Ge", 0.506, 0.4932, 0.083], ["Ge", 0.7458, 0.752, 0.0845], ["Ge", 0.1257, 0.3813, 0.0456], ["Ge", 0.3828, 0.1322, 0.042], ["Ge", 0.1487, 0.8887, 0.0395], ["Ge", 0.3791, 0.6279, 0.0423], ["Ge", 0.6246, 0.3547, 0.0369], ["Ge", 0.8841, 0.119, 0.0412], ["Ge", 0.6279, 0.8915, 0.0426], ["Ge", 0.8751, 0.6287, 0.0407], ["Ge", 0.9986, 0.2681, 0.0008], ["Ge", 0.3044, 0.0164, 0.9837], ["Ge", 0.0297, 0.739, 0.0041], ["Ge", 0.2294, 0.5241, 0.0032], ["Ge", 0.5279, 0.1966, 0.9824], ["Ge", 0.7603, 0.0007, 0.9934], ["Ge", 0.4853, 0.7778, 0.0006], ["Ge", 0.78, 0.4654, 0.0029], ["O", 0.0955, 0.0413, 0.7053], ["Sn", 0.6523, 0.3941, 0.9094], ["O", 0.7476, 0.561, 0.5373], ["O", 0.1312, 0.4467, 0.7935], ["O", 0.8396, 0.3969, 0.4409], ["O", 0.4411, 0.9317, 0.801], ["Sn", 0.1894, 0.6046, 0.7665], ["O", 0.1944, 0.0624, 0.6247], ["Sn", 0.3082, 0.0387, 0.8205], ["O", 0.7072, 0.2506, 0.5771], ["O", 0.1357, 0.1292, 0.4503], ["Mg", 0.7634, 0.1298, 0.9177], ["Mg", 0.5336, 0.2682, 0.5888], ["Sn", 0.0382, 0.8482, 0.8252], ["O", 0.4986, 0.4762, 0.4887], ["Mg", 0.236, 0.8759, 0.6044], ["Sn", 0.732, 0.0464, 0.683], ["Mg", 0.7131, 0.4292, 0.7183], ["Mg", 0.8011, 0.9746, 0.775], ["Mg", 0.739, 0.9345, 0.5909], ["O", 0.2773, 0.4854, 0.7286], ["O", 0.9604, 0.1967, 0.6599], ["Mg", 0.1271, 0.8602, 0.9249], ["O", 0.7863, 0.7336, 0.8971], ["O", 0.1642, 0.3372, 0.6188], ["O", 0.5716, 0.9763, 0.5769], ["O", 0.8444, 0.0644, 0.7268], ["Mg", 0.42, 0.1709, 0.8999], ["O", 0.0261, 0.8489, 0.5462], ["Mg", 0.6701, 0.6551, 0.929], ["Mg", 0.4503, 0.502, 0.7533], ["O", 0.607, 0.5461, 0.8866], ["Sn", 0.4149, 0.8131, 0.9108], ["Sn", 0.0391, 0.1491, 0.8204], ["O", 0.4633, 0.965, 0.8856], ["O", 0.8968, 0.7619, 0.801], ["O", 0.5336, 0.2797, 0.9313], ["Mg", 0.4794, 0.5145, 0.8486], ["O", 0.2903, 0.4549, 0.9601], ["O", 0.681, 0.328, 0.768], ["O", 0.6478, 0.7979, 0.6278], ["O", 0.8874, 0.6734, 0.6147], ["O", 0.0705, 0.5406, 0.658], ["O", 0.5055, 0.1477, 0.7412], ["O", 0.1878, 0.8958, 0.7929], ["O", 0.4084, 0.3493, 0.7817], ["Sn", 0.4994, 0.4903, 0.6495], ["O", 0.5039, 0.7902, 0.7397], ["Sn", 0.9008, 0.4783, 0.5369], ["O", 0.5297, 0.0151, 0.4803], ["O", 0.5946, 0.946, 0.6924], ["Mg", 0.024, 0.524, 0.8417], ["O", 0.7202, 0.2084, 0.4807], ["O", 0.4466, 0.7167, 0.8574], ["O", 0.6879, 0.1983, 0.6606], ["O", 0.7539, 0.8177, 0.7364], ["Mg", 0.4823, 0.9749, 0.739], ["O", 0.7981, 0.0243, 0.5416], ["O", 0.1281, 0.6289, 0.9833], ["O", 0.2104, 0.6966, 0.5859], ["O", 0.3016, 0.258, 0.7003], ["O", 0.5433, 0.4343, 0.7079], ["O", 0.3643, 0.872, 0.4507], ["Sn", 0.8932, 0.5295, 0.6485], ["O", 0.9327, 0.1797, 0.5832], ["O", 0.6615, 0.1134, 0.9697], ["O", 0.4306, 0.1956, 0.5449], ["O", 0.3329, 0.2781, 0.4676], ["Mg", 0.1339, 0.1389, 0.911], ["O", 0.6344, 0.53, 0.6139], ["Sn", 0.4917, 0.8204, 0.5934], ["Mg", 0.5806, 0.5229, 0.5528], ["O", 0.8429, 0.53, 0.8408], ["Sn", 0.2027, 0.4087, 0.6735], ["Mg", 0.2755, 0.6635, 0.8532], ["O", 0.3775, 0.8719, 0.9726], ["O", 0.8298, 0.9682, 0.6416], ["O", 0.1686, 0.0411, 0.8557], ["O", 0.5562, 0.6994, 0.5552], ["O", 0.6634, 0.0744, 0.8022], ["O", 0.0027, 0.8196, 0.7172], ["Mg", 0.2292, 0.5193, 0.5883], ["Sn", 0.7174, 0.4554, 0.8082], ["O", 0.0649, 0.4524, 0.8926], ["O", 0.0833, 0.8256, 0.6385], ["O", 0.6496, 0.8154, 0.8212], ["O", 0.7769, 0.8011, 0.5532], ["Mg", 0.954, 0.3308, 0.9139], ["O", 0.9601, 0.9971, 0.803], ["O", 0.3766, 0.8352, 0.6373], ["O", 0.2421, 0.4586, 0.5318], ["Mg", 0.9844, 0.4189, 0.7556], ["O", 0.2013, 0.6898, 0.4703], ["Sn", 0.5995, 0.9718, 0.8459], ["Sn", 0.4565, 0.0285, 0.5338], ["Sn", 0.5508, 0.2271, 0.7936], ["O", 0.2669, 0.2458, 0.8967], ["O", 0.1977, 0.008, 0.9448], ["O", 0.4468, 0.1464, 0.8381], ["Mg", 0.0945, 0.6979, 0.6816], ["O", 0.2514, 0.7746, 0.8984], ["Mg", 0.1443, 0.5802, 0.5073], ["Sn", 0.6433, 0.7656, 0.69], ["O", 0.3193, 0.5043, 0.8687], ["O", 0.2264, 0.732, 0.7204], ["O", 0.6319, 0.6428, 0.4534], ["O", 0.2077, 0.1628, 0.7877], ["O", 0.8195, 0.515, 0.7591], ["Mg", 0.6841, 0.7096, 0.5112], ["O", 0.8932, 0.3746, 0.9802], ["O", 0.9891, 0.5355, 0.4828], ["O", 0.7876, 0.2928, 0.9038], ["Sn", 0.1633, 0.901, 0.7333], ["O", 0.7097, 0.5059, 0.9561], ["Mg", 0.4857, 0.2651, 0.6974], ["Sn", 0.2279, 0.4095, 0.9068], ["Sn", 0.0789, 0.1863, 0.6146], ["Sn", 0.8541, 0.8749, 0.9215], ["O", 0.3518, 0.6303, 0.7907], ["Mg", 0.7234, 0.6738, 0.5922], ["O", 0.5753, 0.5696, 0.7964], ["O", 0.3215, 0.9564, 0.7128], ["O", 0.7927, 0.7936, 0.473], ["O", 0.001, 0.8735, 0.8824], ["O", 0.9925, 0.804, 0.9567], ["O", 0.7436, 0.8567, 0.9695], ["O", 0.9696, 0.2502, 0.7774], ["O", 0.507, 0.6542, 0.6787], ["Sn", 0.4976, 0.7459, 0.7983], ["Sn", 0.2427, 0.3197, 0.7591], ["O", 0.3571, 0.905, 0.5581], ["Sn", 0.8193, 0.2697, 0.6268], ["O", 0.8272, 0.3901, 0.6767], ["O", 0.0389, 0.5679, 0.5576], ["O", 0.732, 0.99, 0.8846], ["O", 0.5993, 0.3546, 0.8427], ["O", 0.7922, 0.635, 0.6898], ["Sn", 0.8838, 0.8907, 0.5151], ["Mg", 0.3809, 0.7744, 0.6927], ["O", 0.9515, 0.0035, 0.4766], ["Mg", 0.9827, 0.1758, 0.7206], ["O", 0.0021, 0.2015, 0.8746], ["O", 0.9232, 0.3197, 0.5167], ["O", 0.0954, 0.3349, 0.7177], ["O", 0.3195, 0.5108, 0.6427], ["Sn", 0.8796, 0.6933, 0.743], ["Mg", 0.7784, 0.7021, 0.8413], ["Mg", 0.2538, 0.0927, 0.6815], ["O", 0.4644, 0.4122, 0.5661], ["O", 0.8823, 0.4212, 0.5996], ["O", 0.0293, 0.5939, 0.7383], ["O", 0.5228, 0.7242, 0.9491], ["Mg", 0.9801, 0.9381, 0.6692], ["O", 0.0631, 0.2467, 0.9529], ["O", 0.4839, 0.3152, 0.6417], ["Sn", 0.8156, 0.1928, 0.5318], ["Sn", 0.0385, 0.7251, 0.5875], ["Sn", 0.3789, 0.3632, 0.5169], ["O", 0.4175, 0.1037, 0.955], ["O", 0.1188, 0.6757, 0.8229], ["O", 0.8722, 0.0341, 0.9497]]}, "definitions": "The barrier for holes is the channel's valence edge less the insulator's, and that for electrons is the insulator's conduction edge less the channel's. By our own rule, the glass's valence edge passes over one filled level for every 20 anions, which in oxides usually puts it 0.2 to 0.7 eV under the highest, and with nitrogen can put it further. Its conduction edge passes over up to as many empty levels that are spread over fewer than ten atoms.", "notes_on_the_results": {"why_null": "Most of this design's stacks have no gap, so charge can cross their interfaces and pin the line-up. The mean barriers are left null, as are those of each stack with no gap."}, "run_times": ["r²SCAN and HSE06 on the channel's crystal in our DFT code (8 atoms): 44 s on 16 vCPUs (Intel Xeon).", "melt, quench and vibrations of the glass with PET-MAD, 6 runs (120 atoms): 2,056 to 3,907 s each on 4 vCPUs (AMD EPYC).", "r²SCAN relaxation of the glass in our DFT code, 6 runs (120 atoms): 142 to 683 s each on 16 vCPUs (AMD EPYC, Intel Xeon).", "levels of the glass in our DFT code, once with HSE06 and twice with dielectric-dependent PBE0, 6 runs (120 atoms): 348 to 706 s each on 16 vCPUs (AMD EPYC, Intel Xeon).", "melt and quench of the insulator on the channel with PET-MAD, 10 runs (249 atoms): 599 to 1,864 s each on 16 vCPUs (AMD EPYC, Intel Xeon).", "r²SCAN relaxation of the stack in our DFT code, 10 runs (249 atoms): 312 to 778 s each on 16 vCPUs (AMD EPYC, Intel Xeon)."]}